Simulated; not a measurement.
{"formula": "BaAlBO4", "space_group": "Cm", "property": "elastic stiffness", "method": {"name": "r²SCAN, from the stresses under strains of about 1% with the atoms relaxed, at 0 K", "program": "dft", "known_error": "In our tests of r²SCAN on semiconductors and insulators without moments, the bulk modulus was typically 6% from the measured one (167 crystals), and the shear modulus 4%, mostly too high (57)."}, "notes": ["The constants are the independent ones, in Voigt's notation, with x along a and y in the plane of a and b.", "The remaining notes are on the crystal's structure and ground state.", "The gap in r²SCAN is typically 20 to 30% too narrow, by our tests."], "values": {"bulk_modulus_GPa": null, "shear_modulus_GPa": null, "young_modulus_GPa": null, "poisson_ratio": null, "elastically_stable": false, "elastic_constants_GPa": {"C11": 186, "C12": 72.1, "C13": 47.1, "C22": 254, "C23": 68.6, "C33": 190, "C44": 22.1, "C55": 56.6, "C66": -5.7, "C15": 6.4, "C25": 10.2, "C35": 15.4, "C46": -45.6}, "density_g_per_cm3": 4.19}, "structure": {"cell": {"a": 8.806, "b": 5.204, "c": 5.036, "beta": 124.73}, "sites": [["Ba", "2a", 0, 0, 0], ["Al", "2a", 0.4825, 0, 0.4853], ["B", "2a", 0.7306, 0, 0.2335], ["O", "2a", 0.5665, 0, 0.2445], ["O", "2a", 0.6664, 0, 0.8917], ["O", "4b", 0.3439, 0.2695, 0.3984]], "relaxed_in": "r²SCAN", "starting_structure": "a calculated one, made by putting other elements into a structure from the Materials Project or the Crystallography Open Database and relaxing it with the learned potential PET-OMat"}, "ground_state": {"method": "r²SCAN", "program": "dft", "energy_above_hull_meV_per_atom": 26, "magnetic_order": "none"}, "notes_on_the_results": {"notes": ["The crystal is mechanically unstable, and has no moduli: a strain in the proportions ε₄ = 0.7, ε₆ = 1 lowers its energy."]}, "run_times": {"this_property": ["r²SCAN relaxation in a fixed cell for the elastic constants, 5 runs (7 atoms, 192 k-points): from 9 s (1 step) to 22 s (5 steps) on 4 vCPUs (Intel Xeon), summing to 83 s.", "r²SCAN relaxation in a fixed cell for the elastic constants, 4 runs (7 atoms, 192 k-points): from 10 s (6 steps) to 19 s (7 steps) on 16 vCPUs, summing to 53 s.", "Together these used 20 vCPU-minutes."]}}